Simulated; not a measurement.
{"formula": "MnGa2Te3S", "space_group": "P1", "property": "infrared spectrum", "method": {"name": "r²SCAN+rVV10, from the harmonic vibrations at Γ and the Born charges, with those charges from Berry phases, and with the electronic permittivity in PBEsol+U (U = 3.9 eV on Mn)", "program": "dft", "known_error": "In our tests of r²SCAN on 200 measured infrared and Raman lines of 41 crystals, half of the frequencies were within 1.6% and nine in ten within 7%, soft ones worst, but no intensity was compared with a measurement; none of those tests was on a magnet."}, "notes": ["By symmetry, the optical modes are 18A, seen in both Raman and infrared spectra.", "Only a few kinds of bond are examined in naming a mode's motion, so it may also stretch others.", "The lines are at their harmonic, transverse frequencies. Stability away from Γ wasn't calculated. Intensities are areas, averaged over directions and for a mole of the formula as it's written. A relative one has the largest as 100. Only the main shares of the kinetic energy are given.", "The values leave out spin–orbit coupling.", "The remaining notes are on the crystal's structure and ground state.", "Without a U, the gap in r²SCAN+rVV10 of a compound with moments on an open d shell can be several times too narrow.", "With spin–orbit coupling a gap in r²SCAN+rVV10 is usually too narrow, so it needn't be nearer the real one than the gap without.", "r²SCAN+rVV10 can choose the wrong magnetic order, or give one to a crystal that really has none."], "caution": "Some of these results are doubtful; see the notes after them.", "structure": {"cell": {"a": 5.889, "b": 5.998, "c": 6.994, "alpha": 115.04, "beta": 113.26, "gamma": 91.16}, "sites": [["Mn", "1a", 0, 0, 0], ["Ga", "1a", 0.2291, 0.6946, 0.4673], ["Ga", "1a", 0.4544, 0.4567, 0.9861], ["Te", "1a", 0.0678, 0.5585, 0.7092], ["Te", "1a", 0.5944, 0.1013, 0.7083], ["Te", "1a", 0.8393, 0.8489, 0.2527], ["S", "1a", 0.3506, 0.3619, 0.2344]], "relaxed_in": "r²SCAN+rVV10", "starting_structure": "a calculated one from the Open Quantum Materials Database"}, "values": {"infrared_active_lines": 18, "strongest_line_cm-1": 314, "its_intensity_km_per_mol": 414, "total_intensity_km_per_mol": 1545, "highest_polar_longitudinal_frequency_cm-1": 333, "lines": [{"frequency_cm-1": 59, "symmetry": "A", "relative_intensity": 0, "raman_active": true, "kinetic_energy": "Te 70%, Mn 16%"}, {"frequency_cm-1": 68, "symmetry": "A", "relative_intensity": 1, "raman_active": true, "kinetic_energy": "Te 66%, Ga 17%"}, {"frequency_cm-1": 79, "symmetry": "A", "relative_intensity": 1, "raman_active": true, "kinetic_energy": "Te 59%, Ga 27%"}, {"frequency_cm-1": 84, "symmetry": "A", "relative_intensity": 2, "raman_active": true, "kinetic_energy": "Te 59%, Ga 22%, Mn 16%"}, {"frequency_cm-1": 91, "symmetry": "A", "relative_intensity": 0, "raman_active": true, "kinetic_energy": "Te 51%, Ga 37%"}, {"frequency_cm-1": 100, "symmetry": "A", "relative_intensity": 4, "raman_active": true, "kinetic_energy": "Te 77%, Ga 18%"}, {"frequency_cm-1": 139, "symmetry": "A", "relative_intensity": 6, "raman_active": true, "kinetic_energy": "S 46%, Te 22%, Ga 19%"}, {"frequency_cm-1": 152, "symmetry": "A", "relative_intensity": 4, "raman_active": true, "kinetic_energy": "Te 61%"}, {"frequency_cm-1": 165, "symmetry": "A", "relative_intensity": 2, "raman_active": true, "kinetic_energy": "Te 66%, Ga 24%"}, {"frequency_cm-1": 181, "symmetry": "A", "relative_intensity": 20, "raman_active": true, "kinetic_energy": "Mn 64%, Te 28%"}, {"frequency_cm-1": 187, "symmetry": "A", "relative_intensity": 40, "raman_active": true, "kinetic_energy": "Mn 40%, Te 36%, Ga 23%"}, {"frequency_cm-1": 191, "symmetry": "A", "relative_intensity": 19, "raman_active": true, "kinetic_energy": "Ga 36%, Te 32%, Mn 31%"}, {"frequency_cm-1": 202, "symmetry": "A", "relative_intensity": 42, "raman_active": true, "kinetic_energy": "Ga 65%, Te 34%"}, {"frequency_cm-1": 208, "symmetry": "A", "relative_intensity": 11, "raman_active": true, "kinetic_energy": "Ga 72%, Te 24%"}, {"frequency_cm-1": 216, "symmetry": "A", "relative_intensity": 22, "raman_active": true, "kinetic_energy": "Ga 75%, Te 24%"}, {"frequency_cm-1": 251, "symmetry": "A", "relative_intensity": 18, "raman_active": true, "kinetic_energy": "S 37%, Ga 33%, Mn 28%"}, {"frequency_cm-1": 308, "symmetry": "A", "relative_intensity": 80, "raman_active": true, "kinetic_energy": "S 77%", "motion": "stretches Ga–S and Mn–S"}, {"frequency_cm-1": 314, "symmetry": "A", "relative_intensity": 100, "raman_active": true, "kinetic_energy": "S 81%, Ga 18%", "motion": "stretches Ga–S"}]}, "ground_state": {"method": "r²SCAN+rVV10", "program": "dft", "energy_above_hull_meV_per_atom": 51, "magnetic_order": "antiferromagnetic"}, "notes_on_the_results": {"notes": ["Those differ slightly, which adds to the error of any difference between the runs, and can by itself fail a check.", "HSE06 gave no electronic permittivity. The response to a field didn't converge with the k-points of our usual mesh, and no finer one was run. So PBEsol stood in for HSE06, with a U of 3.9 eV on Mn. In our tests PBEsol+U's value was 8 to 34% above HSE06's in seven magnets, and 81% in one with a narrow gap, so it doesn't compare well with another crystal's in HSE06.", "The second strongest line, at 308 cm⁻¹, is 80% as strong as the strongest, so a small error could make them change places.", "The Born charges, as means over directions and each element's atoms, are 1.88 for Mn, 2.61 for Ga, −1.56 for Te and −2.41 for S. A line's dipole needn't follow from the mean Born charges, since their principal values run from −2.12 to −0.49 for Te and from −3.12 to −1.45 for S."]}, "run_times": {"this_property": ["r²SCAN+rVV10 finite-difference Γ-point phonons with their ground state (14 atoms, 48 k-points, spin-polarised): 8.2 min on 16 vCPUs (AMD EPYC).", "r²SCAN+rVV10 single point with Berry-phase polarisation, 43 runs (14 atoms, 75 k-points, spin-polarised): 27 to 60 s each on 16 vCPUs, summing to 32 min.", "HSE06 single point (14 atoms, 12 k-points, spin-polarised): 38 s on 16 vCPUs (Intel Xeon).", "HSE06 DFPT permittivity and Born charges with their ground state (14 atoms, 12 k-points, spin-polarised): 16 min on 32 vCPUs (Intel Xeon).", "PBEsol+U single point (14 atoms, 24 k-points, spin-polarised): 19 s on 4 vCPUs (Intel Xeon).", "PBEsol+U single point (14 atoms, 120 k-points, spin-polarised): 14 s on 16 vCPUs (AMD EPYC).", "PBEsol+U single point with band energies, 3 runs (14 atoms, 120 k-points, spin-polarised): from 18 s (bands at 28 k-points) to 62 s (bands at 107 k-points) on 16 vCPUs, summing to 2.0 min.", "PBEsol+U DFPT permittivity and Born charges with their ground state (14 atoms, 12 k-points, spin-polarised): 59 s on 16 vCPUs (AMD EPYC).", "PBEsol+U DFPT permittivity and Born charges with their ground state (14 atoms, 48 k-points, further k-points of its own for the field's response, spin-polarised): 3.6 min on 16 vCPUs (Intel Xeon).", "Together these used 21 vCPU-hours."]}}